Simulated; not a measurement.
{"step": "CH2CHCH(CH2)O* + O* → CH2CCH(CH2)O* + OH*", "face": "Rh(100)", "about": "Part of a network of reactions for the thermal atomic layer deposition of Rh on itself. The slab was cut from the crystal at rev-vdW-DF2's lattice (a = 3.811 Å), and is 7.6 Å thick, with its lowest 60% of atoms held. In rev-vdW-DF2 its surface energy is 14% above that of the lowest face that was tried, (111). In rev-vdW-DF2's tests of this slab with Cl, CO and an adatom, a finer k-mesh than the energies' moved an energy of adsorption by up to 0.01 eV (0.6%), a wider cell (where the site was the same) by 0.007 eV (0.4%), and more held layers by 0.02 eV (1.1%), where the percentages are of those energies' mean size.", "method": "Plane-wave PAW DFT in our DFT code. rev-vdW-DF2 made the structures and vibrations, from starts that learned potentials proposed, and r²SCAN+rVV10, optB88-vdW and RPBE are single points on those structures. optB88-vdW is close kin to rev-vdW-DF2, so their agreement shows little, and RPBE has no dispersion, so it binds large fragments too weakly. A star marks what is adsorbed. Each fragment is alone in its cell on a clean face, where a film that grows is crowded and rough. Energies are electronic, with no zero-point energy unless they say so. The slab is Rh80, with its lowest 48 atoms held, in a cell of 1.16 nm² by 25 Å, with a dipole correction. Its k-mesh is 2×2 shifted for structures and 3×3 for energies, which are extrapolated from a Gaussian smearing of 0.2 eV. Each energy had a search for lower electronic states. rev-vdW-DF2's also tested for a magnet, and the other methods have spin only where it found one. Wavenumbers are with the slab held still, so by the reduced mass the stretch of a bond to one of its atoms is too low, by up to about half where that atom is much the lighter. Reactants and products are each at their lowest found, and apart, from runs that aren't among those timed here. Atoms count as bonded within 1.22 times the sum of their covalent radii plus 0.1 Å, and hollows of different stacking aren't told apart.", "search": "The learned potential PET-MAD began 18 scans and 40 guesses with the bonds half made, and refined the lowest, which it also tried at 24 other places. Another learned potential climbed from 32 copies of the lowest tops. DFT tried 2 of the lowest paths, and a lower one may exist. Moves between sites and conformers are taken to be faster than the step. One calculator jumped between all these structures, which is the likely cause of any warning on its trajectory's energy.", "known_errors": ["Against 15 barriers of small molecules on Ru, Rh, Ir and NiAl, derived from measurements (three are those of functionals that match molecular beams, one of them RPBE), the mean absolute error was 0.41 eV (46% of the mean size) in rev-vdW-DF2, 0.50 (55%) in r²SCAN+rVV10, 0.35 (39%) in optB88-vdW and 0.16 (18%) in RPBE. On average rev-vdW-DF2 put the 7 from the gas 0.56 eV (77%) too low, the 5 splittings on the surface 0.29 eV (31%) too low and the 3 recombinations 0.28 eV (22%) too high. In rev-vdW-DF2, 29 differences between them of over 0.2 eV (0.87 on average) were 58% off, and 86% had the right sign. So rev-vdW-DF2 missed our pass mark (0.2 eV and 25%, with differences under 50% off and 85% right in sign). RPBE met it. Trends between faces are barely tested. No measured case had a halogen, a precursor or a large ligand, or was on Mo or a silicide.", "A random 162 steps were searched again on PET-MAD alone, about three times as hard and from another seed. In rev-vdW-DF2 its top was over 0.1 eV lower (about 14% of a typical barrier) in 24, and that much higher in 11. Only 10 of the lower ones were converged saddles that lead to the products, and those were at most 0.5 eV lower.", "As a test of the program alone, VASP made r²SCAN+rVV10 single points on the same structures for 1099 steps of smaller fragments without spin. Its barriers differed from our DFT code's by a mean 0.004 eV (0.6% of their mean size), and by at most 0.03."], "outcome": "The top is a saddle that was converged on DFT's forces, with a negative curvature along its mode. DFT relaxations from its two sides gave the structures before and after it. Those could stop at 0.05 eV/Å, so either may be a shelf and no true minimum.", "top_above_the_reactants_eV": {"rev-vdW-DF2": 1.26, "r²SCAN+rVV10": 1.38, "optB88-vdW": 1.3, "RPBE": 1.29, "range": "0.12 eV, 9% of their mean size (0.12 eV without RPBE)"}, "reaction_energy_eV": {"rev-vdW-DF2": 0.16, "r²SCAN+rVV10": 0.11, "optB88-vdW": 0.24, "RPBE": 0.16, "range": "0.13 eV, 78% of their mean size (0.13 eV without RPBE)", "signs": "agree"}, "rates": {"about": "By transition-state theory, at kT/h over the highest in free energy of the top and the two sides, with no tunnelling, diffusion or count of equivalent paths. Where two fragments meet, a constant is per site, and is to be multiplied by both coverages. The adsorbate's atoms vibrate harmonically on a rigid slab, with imaginary modes and those under 50 cm⁻¹ raised to that, which understates the entropy of what is loosely bound.", "°C": [200, 300, 400], "forward": {"rev-vdW-DF2_zero_point_change_to_the_top_eV": -0.16, "rev-vdW-DF2_prefactor_over_the_top_at_300_°C_per_s": "3.2e+12", "log10_rate_constant_per_s": {"rev-vdW-DF2": [0.7, 2.8, 4.3], "r²SCAN+rVV10": [-0.5, 1.8, 3.4], "optB88-vdW": [0.2, 2.4, 3.9], "RPBE": [0.4, 2.6, 4.1], "range": [1.2, 1.0, 0.9], "range_without_RPBE": [1.2, 1.0, 0.9]}}, "backward": {"rev-vdW-DF2_zero_point_change_to_the_top_eV": -0.11, "rev-vdW-DF2_prefactor_over_the_top_at_300_°C_per_s": "4.3e+12", "log10_rate_constant_per_s": {"rev-vdW-DF2": [2.0, 3.9, 5.2], "r²SCAN+rVV10": [0.2, 2.4, 3.9], "optB88-vdW": [2.4, 4.2, 5.5], "RPBE": [1.8, 3.7, 5.0], "range": [2.2, 1.8, 1.6], "range_without_RPBE": [2.2, 1.8, 1.6]}}}, "in_rev-vdW-DF2": {"apart": {"CH2CHCH(CH2)O*": "C to 1 Rh (×3); O to 2 Rh", "O*": "O to 4 Rh", "CH2CCH(CH2)O*": "C to 2 Rh (×2); H to 1 Rh; C to 1 Rh; O to 2 Rh", "OH*": "O to 2 Rh"}, "along_the_path": {"before": {"eV_against_the_top_on_the_structures_mesh": -1.14, "parting_C4–H5_Å": 1.1, "forming_H5–O12_Å": 2.36, "bonded": "C to 1 Rh (×3); O to 2 Rh (×2)"}, "top": {"eV_against_the_top_on_the_structures_mesh": 0.0, "parting_C4–H5_Å": 1.52, "forming_H5–O12_Å": 1.15, "bonded": "C to 1 Rh (×3); O to 2 Rh (×2)"}, "after": {"eV_against_the_top_on_the_structures_mesh": -0.65, "parting_C4–H5_Å": 3.43, "forming_H5–O12_Å": 0.98, "bonded": "C to 1 Rh (×2); C to 2 Rh; O to 2 Rh (×2)"}}, "at_the_top": {"bonds_to_the_slab_Å": {"C1–Rh(s)": [2.24], "C4–Rh(s)": [2.03], "C8–Rh(s)": [2.09], "O11–Rh(s)": [2.07, 2.08], "O12–Rh(s)": [2.01, 2.02]}, "own_bonds_Å": {"C1–C4": 1.41, "C4–C6": 1.5, "C6–C8": 1.53, "C6–O11": 1.45, "H5–O12": 1.15}, "bader_charge_e": -1.22, "bader_charges_e": {"C1": -0.13, "C4": -0.26, "C6": 0.47, "C8": -0.14, "O11": -0.9, "O12": -0.87}, "work_function_eV": {"clean": 5.37, "with_it": 4.99}, "d_band_centre_of_the_bonded_atoms_when_clean_eV": -1.69, "largest_move_of_a_slab_atom_Å": 0.11, "wavenumbers_cm-1": "1134i 106 136 209 286 292 344 353 369 426 451 483 515 541 634 671 689 805 861 889 935 1006 1036 1061 1113 1197 1220 1251 1304 1369 1432 2837 2930 2971 2987 3053", "structure_Å": "C1 0.00 0.00 2.18; H2 1.01 -0.38 2.34; H3 -0.79 -0.65 2.58; C4 -0.21 1.38 1.98; H5 1.18 1.97 1.85; C6 -1.47 2.10 2.36; H7 -1.44 2.40 3.43; C8 -2.72 1.25 2.09; H9 -2.67 0.28 2.60; H10 -3.62 1.80 2.42; O11 -1.56 3.35 1.62; O12 2.28 2.08 1.53; Rh(s) -0.21 0.71 0.07; Rh(s) -2.90 0.77 0.06; Rh(s) -2.94 3.46 0.07; Rh(s) -0.21 3.49 0.05; Rh(s) 2.52 0.71 0.07; Rh(s) 2.49 3.49 0.10"}}, "run_times": ["a search for a fragment's poses with the learned potential PET-MAD (91 atoms): 711 s on 16 vCPUs (AMD EPYC).", "a search for a step's saddles with the learned potential PET-MAD (92 atoms): 1,400 s on 16 vCPUs (Intel Xeon).", "rev-vdW-DF2 search for a saddle and its ends in our DFT code, with the learned potential PET-MAD choosing the steps (92 atoms): 992 s on 16 vCPUs (Intel Xeon).", "rev-vdW-DF2 relaxation of a slab in our DFT code (80 atoms): 67 s on 16 vCPUs (Intel Xeon).", "rev-vdW-DF2 single point on a slab in our DFT code, with a search for lower electronic states, 3 runs (80 to 92 atoms): 36 to 509 s each on 16 vCPUs (AMD EPYC).", "r²SCAN+rVV10 single point on a slab in our DFT code, with a search for lower electronic states, 2 runs (80 to 92 atoms): 157 to 578 s each on 16 vCPUs (AMD EPYC, Intel Xeon).", "optB88-vdW single point on a slab in our DFT code, with a search for lower electronic states, 2 runs (80 to 92 atoms): 129 to 151 s each on 16 vCPUs (Intel Xeon).", "RPBE single point on a slab in our DFT code, with a search for lower electronic states, 2 runs (80 to 92 atoms): 80 to 153 s each on 16 vCPUs (Intel Xeon).", "searches for saddles and their ends with a learned potential, and not DFT (92 atoms): 23 s on one shared H100.", "rev-vdW-DF2 force constants of an adsorbate by finite differences in our DFT code, 2 runs (92 atoms): 1,973 to 2,294 s each on 16 vCPUs (Intel Xeon)."]}